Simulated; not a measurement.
{"formula": "Sc3ZnIn2", "space_group": "P4/mmm", "property": "orbital make-up of the electronic states", "method": {"name": "r²SCAN, with Löwdin's projections of the states", "program": "our DFT code", "known_error": "In our tests on 61 crystals, our DFT code and VASP agreed within 0.05 eV on a centre and 1 point on a share nine times in ten, but another choice of orbitals often changes a share by 10 to 60% of itself, and typically moves a centre by 0.1 eV, or by 0.3 for an early metal's d and 0.7 for a metal's p."}, "notes": ["Our DFT code projects the states on free atoms' orbitals, made orthogonal by Löwdin's method, and our own script averages over energy, so counts and shares are approximate.", "A shell's centre is the mean energy of the middle 80% of its filled states, over all its element's atoms, and its marks are the means around their 10% and 90% points. Its count includes its share of the bonds, so a formally empty shell has one too.", "In our tests against measurement (in arXiv:1505.05245 and arXiv:2007.11150), r²SCAN put the d states of Zn and Cd 1.6 to 3.2 eV too high.", "Energies are from the Fermi level, and states are counted down to −17 eV. A shell may have gaps between its marks, so its centre is a mean and needn't be a level. Weight in a distant band can pull a mark far out, and the centre too.", "Densities of states are of both spins, and are converged to about 5%, except beside narrow peaks and in dips. Those at the Fermi level are averaged over about 0.1 eV, so beside a steep edge they take in its tail.", "The rest of the states lies in shells that aren't named, such as most elements' outer s, or in no orbital, as between the atoms. Most metals' empty p shells aren't projected on, so their neighbours' counts and shares take in part of that weight.", "The d shell of Sc is wide enough to take in part of the neighbours' states, so its weight in the filled states and at the Fermi level can be too high.", "These states are calculated without spin–orbit coupling, which would split In 5p.", "The remaining notes are on the crystal's structure and ground state.", "r²SCAN can give a metal moments that are too large, or that the real one lacks, and can choose the wrong order."], "values": {"filled_shells": {"Sc 3d": {"electrons_per_atom": 2.0, "centre_eV": -1.6, "lower_mark_eV": -4.9, "upper_mark_eV": -0.2}, "Zn 3d": {"electrons_per_atom": 9.9, "centre_eV": -7.4, "lower_mark_eV": -7.5, "upper_mark_eV": -7.3}, "In 5s": {"electrons_per_atom": 1.2, "centre_eV": -6.03, "lower_mark_eV": -8.0, "upper_mark_eV": -3.0}, "In 5p": {"electrons_per_atom": 2.5, "centre_eV": -2.58, "lower_mark_eV": -6.2, "upper_mark_eV": -0.8}}, "states_at_the_fermi_level_per_eV_per_atom": 0.47, "mean_states_per_eV_per_atom_in_ranges_from_the_fermi_level": {"−1.5 to 0 eV": 0.57, "−0.3 to 0 eV": 0.58, "0 to 0.3 eV": 0.43, "0 to 1.5 eV": 0.96}, "shares_at_the_fermi_level_percent": {"Sc 3d": 80, "In 5p": 10, "In 5s": 1, "the rest": 9}, "states_at_the_fermi_level_per_eV_per_atom_of_its_element": {"Sc 3d": 0.75, "Zn 3d": 0.01, "In 5s": 0.02, "In 5p": 0.14}}, "structure": {"cell": {"a": 3.376, "c": 11.041}, "sites": [["Sc", "1a", 0, 0, 0], ["Sc", "2g", 0, 0, 0.354], ["Zn", "1d", 0.5, 0.5, 0.5], ["In", "2h", 0.5, 0.5, 0.1791]], "relaxed_in": "r²SCAN", "starting_structure": "a calculated one from the Alexandria database"}, "ground_state": {"method": "r²SCAN", "program": "our DFT code", "energy_above_hull_meV_per_atom": 7, "magnetic_order": "antiferromagnetic"}, "notes_on_the_results": {"notes": ["Within 1.5 eV of the Fermi level the density of states, per eV and atom and averaged over about 0.1 eV, is highest (1.42) at +1.25 eV. Within 1.5 eV of the Fermi level it is lowest (0.39) at +0.25 eV."]}, "run_times": {"this_property": ["Our DFT code, r²SCAN single point with density of states (12 atoms, 363 k-points, 1,083-point k-mesh for the density of states, spin-polarised): 29 s on 16 vCPUs (AMD EPYC)."]}}